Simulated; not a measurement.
{"title": "I• breaking the Si–Si back bond of (*Si)(*SiH)SiI₂, on Si(110), with one H on each top Si atom (after 1 HI)", "sort": "a radical's attack on a back bond", "process": "chemical etching, by neutral molecules or atoms in a vacuum, with no ions, light or solvent", "equation": "(*Si)(*SiH)SiI₂ + I(g) → (*SiH)SiI₃ + *Si•", "notation": "A star marks an atom that is bound to the rest of the solid, a dot a dangling bond, and (g) one molecule or atom in the gas.", "surface": "Si(110), with one H on each top Si atom. On the reacting Si atom, I took the place of H. The surface had already been through (*Si)(*SiH)₂SiI + HI(g) → (*Si)(*SiH)SiI₂ + *SiH₂. Each earlier step gave the lowest such product that a search found, whatever its barrier.", "molecules": ["I, iodine atom"], "series": [{"series": "A radical breaks one of a surface atom's bonds (the etchant: I; the surface: Si(110), with one H on each top Si atom; the site: 1; the atom's end groups: I₂; the atom's bonds to the solid: 2; the atom that the radical attacks: the reacting one; the earlier steps: 1 × HI; the kind of bond: one to the solid)", "what_changes": "the bond", "here": "to *Si (a back bond)"}, {"series": "A radical breaks one of a surface atom's bonds (the etchant: I; the atom's end groups: I₂; the atom's bonds to the solid: 2; the atom that the radical attacks: the reacting one; the earlier steps: 1 × HI; the kind of bond: one to the solid)", "what_changes": "the surface and its site, and where an atom has unlike bonds the one that breaks", "here": "Si(110), with one H on each top Si atom; site 1; (*Si)(*SiH)SiI₂; bond to *Si (a back bond)"}, {"series": "A radical breaks one of a surface atom's bonds (the etchant: I; the surface: Si(110), with one H on each top Si atom; the site: 1; the atom's end groups at first: I; the atom that the radical attacks: the reacting one; the kind of bond: one to the solid; the earlier steps' gas: HI)", "what_changes": "the number of earlier steps on that atom, and where an atom has unlike bonds the one that breaks", "here": "1, (*Si)(*SiH)SiI₂, bond to *Si (a back bond)"}, {"series": "A radical breaks one of a surface atom's bonds (the etchant: X; the surface: Si(110), with one H on each top Si atom; the site: 1; the bond: to *Si (a back bond); the atom's end groups: X₂; the atom's bonds to the solid: 2; the atom that the radical attacks: the reacting one; the earlier steps: 1 × HX)", "what_changes": "the halogen X", "here": "I"}], "method": {"slab": "The slab was cut from the bulk crystal, with 5 atomic layers and an H-capped back. The lowest layer and its H are held. For this record DFT relaxed all but the 24 held atoms of the slab's 86 (Si₆₀H₂₄I₂), in a periodic cell of 11.53 by 10.87 Å at 90° (1.25 nm²) that is 25 Å high.", "dft": "Plane-wave PAW DFT, with a cutoff of 510 eV (around which the plane waves fade out), a 2×2 mesh of k-points shifted from Γ by 0.5 and 0.5 of a step, Gaussian smearing of 0.01 eV and a dipole correction. Each gas is one molecule in a box, at the same cutoff. Structures were converged on r²SCAN+rVV10's own forces, to 0.03 eV/Å unless a doubt says otherwise, by our optimiser, in which a learned potential only chooses the next point. Each energy is then a single point with a search for lower electronic states, magnetic ones included. The values in HSE06-D3(BJ), rev-vdW-DF2 and RPBE are such single points on r²SCAN+rVV10's structures, and not those methods' own minima or saddles. RPBE has no dispersion term, so can put a state that dispersion binds, as it does a large adsorbed molecule, far too high.", "search": "Paths were searched with the potential PET-MAD (PET-MAD-S 1.6, learned from r²SCAN without spin), with D3(BJ) added. From 1 choice of reacting atoms it relaxed 95 poses with the bonds half made, tried to climb from 1 of them to saddles, and drove the bonds from 10 other starts, and found 11 paths, repeats included. One of the lowest paths was then tried in DFT. A path, or another reaction altogether, may exist. Beside those counts, a second search from 21 new starts, with another learned potential, offered DFT no further path. Paths that begin after some other reaction were refused. Products with no other broken bond were also sought from every side of the bond. In a further try DFT led the etchant to the bond along 5 open lines, which PET-MAD had helped to choose. It also started again from 1 saddle of earlier searches, with the product at any like bond now counting. On a line, one of the etchant's atoms was held near points 0.2 Å apart while the rest relaxed roughly, and was then let go. Saddles were sought freely from the humps of any line that ended as asked. Of 6 starts, 3 gave the step's new bonds with no other change, and 2 took the etchant to another atom or bond. That gave no whole path that could be used.", "zero_point_terms": "They are harmonic, from the vibrations of 10 atoms at and around the reacting bonds, with all the others held.", "warnings": "The optimiser's points go through the program's interface for dynamics, which can warn of a trajectory's energy whenever the search jumps to an unrelated structure. A real change of electronic state at a given structure shows against its single point, and is then listed as a doubt."}, "known_errors": ["For five abstractions of H from silanes and germane by H or Br atoms in the gas, whose measured activation energies are 0.03 to 0.22 eV, r²SCAN+rVV10 and HSE06-D3(BJ) gave no barrier, and CCSD(T) on r²SCAN+rVV10's paths was 67% too low, so all missed our mark. The highest step of one atom's removal didn't predict the measured activation energies of eight whole etches of Si and SiO₂, and missed our mark. Three of those, all by halogens or their atoms, had a stage for which no path to a stable product was found, and the other five were off by 0.8 eV on average (about 80%).", "In a random 44 steps with a whole barrier, a harder search from another seed moved that by a mean 0.04 eV (3%), and lowered no highest saddle by over 0.05 eV, but in two it found only a barrier 0.3 or 0.5 eV (5 or 48%) higher. Of eight with a partial or stray path, it lowered one by 1.05 eV (75% of those barriers' mean). Of 11 with no barrier, it gave a saddle in one. ", "Energies are electronic ones, extrapolated to no smearing, with no zero-point, thermal or entropy terms and no spin–orbit coupling. They hold for this slab and coverage, and the slab's size wasn't varied for this case.", "A surface that earlier steps prepared may not be in its lowest form. ", "So the lack of a path doesn't show that this step is hard.", "An earlier step can leave the site far uphill, by up to 4 eV on diamond and SiC and about 1 eV on H-ended (110) faces of Si and Ge. The next step can relieve that strain, which may then be half or more of its reaction energy."], "doubts": ["Semilocal DFT spreads an unpaired electron too widely, which usually lowers a radical's barriers, and can remove them.", "Spin–orbit coupling is left out. It lowers a free halogen atom more than a bound one, so energies from the gas are too low, slightly for Cl and most for I."], "reacting_bonds": {"mechanism_searched": "The radical binds to the reacting Si atom, and the bond parts. An attack on the bond's other atom is another step.", "where_the_product's_search_began": "directly", "bonds_to_form": ["Si49–I87"], "bonds_to_break": ["Si49–Si46"]}, "outcome": "No path for this step was found, so the barrier is unknown. The search ended thus: “A fragment took another site first.” The product is the lowest that a separate search with the potential found, relaxed by DFT. One line along which DFT led the etchant did end with the step's bonds made and parted, though it gave no saddle that leads there. In r²SCAN+rVV10 its rough points rose by up to 0.54 eV, and its top lay at +0.02 eV from the reactants apart. So from that line's start the barrier is probably no higher than that rise.", "values": [{"quantity": "barrier", "definition": "No path was found.", "eV": null}, {"quantity": "adsorption energy", "definition": "The energy of the adsorbed complex less that of the reactants apart. It's negative where the gas binds, before it reacts. Only places near the reacting sites were searched.", "eV": {"r²SCAN+rVV10": -0.58, "HSE06-D3(BJ)": -0.62, "rev-vdW-DF2": -0.64, "RPBE": -0.23}, "agreement": "The slab's 3 methods with dispersion agree on the sign, and span 0.06 eV, or 10% of r²SCAN+rVV10's value. RPBE, without dispersion, has the same sign as r²SCAN+rVV10.", "zero_point_term_to_add_eV": {"r²SCAN+rVV10": 0.01}}, {"quantity": "reaction energy", "definition": "The energy of the surface after the step less that of the reactants apart. It's negative where the step releases energy.", "eV": {"r²SCAN+rVV10": -2.36, "HSE06-D3(BJ)": -2.26, "rev-vdW-DF2": -2.23, "RPBE": -2.11}, "agreement": "The slab's 3 methods with dispersion agree on the sign, and span 0.13 eV, or 6% of r²SCAN+rVV10's value. RPBE, without dispersion, has the same sign as r²SCAN+rVV10.", "zero_point_term_to_add_eV": {"r²SCAN+rVV10": 0.03}}], "states": {"about": "All of these are r²SCAN+rVV10's, unless a key names another method. An atom's number is its place in the cell, and a bonded neighbour is any atom within about 1.3 times the sum of the covalent radii, which at a saddle can be a mere contact. Energies count from the surface before the step, with any arriving gas far away. Stiff vibrations are the harmonic ones above 1300 cm⁻¹, of the atoms around the reacting bonds alone. Bader's charges are left out where their basins were doubtful, and on a slab with covalent bonds between like atoms, where their signs can mislead. Löwdin's are on another scale, and are too positive by the electrons that their orbitals miss, as their mean shows. Atoms' moments are Hirshfeld's. A slab's gap and edges are those of the whole thin slab at its k-points, surface states and underside included, so they aren't the material's own. Those points omit Γ, so they can overstate even the slab's gap, and serve only to compare states. The dipole is the whole cell's, and is positive where its positive end is on top.", "in_order": [{"state": "the surface before the step", "is": "a minimum", "lengths_Å": {"Si49–Si46": 2.55}, "stiff_vibrations_per_cm": [2168], "bonded_neighbours_Å": {"Si46": "Si37 2.35, Si39 2.37, Si28 2.46, Si49 2.55", "Si49": "Si56 2.37, Si46 2.55, I85 2.53, I84 2.60"}, "loewdin_charges_e": {"Si46": 0.03, "Si49": 0.29, "mean of all atoms": 0.04}, "gap_eV": {"r²SCAN+rVV10": 1.75, "HSE06-D3(BJ)": 2.2}, "band_edges_from_the_vacuum_eV": {"r²SCAN+rVV10": {"highest_filled": -5.56, "lowest_empty": -3.81}, "HSE06-D3(BJ)": {"highest_filled": -5.82, "lowest_empty": -3.62}}, "dipole_e_Å": -0.22}, {"state": "the arriving gas", "is": "an atom of I", "bonded_neighbours_Å": {"I87": "none"}, "loewdin_charges_e": {"I87": 0.01, "mean of all atoms": 0.01}, "moments_muB": {"molecule": 1.0, "I87": 1.0}}, {"state": "the adsorbed complex", "is": "a minimum off the path, the lowest that was found with the gas whole, which may lie at another site", "energy_eV": -0.58, "lengths_Å": {"I87–I85": 3.22, "I87–H73": 3.26}, "stiff_vibrations_per_cm": [2185], "bonded_neighbours_Å": {"H73": "Si50 1.49", "I85": "Si49 2.59, I87 3.22", "I87": "I85 3.22"}, "loewdin_charges_e": {"H73": -0.04, "I85": 0.11, "I87": -0.22, "mean of all atoms": 0.04}, "moments_muB": {"cell": 1.0, "I87": 0.67, "I85": 0.28}, "gap_eV": {"r²SCAN+rVV10": 0.81, "HSE06-D3(BJ)": 1.29}, "dipole_e_Å": -0.49, "other_bonds_since_the_reactants": "I85–I87 formed"}, {"state": "the surface after the step", "is": "a minimum", "energy_eV": -2.36, "lengths_Å": {"Si49–I87": 2.46, "Si49–Si46": 5.08}, "stiff_vibrations_per_cm": [2153], "bonded_neighbours_Å": {"Si46": "Si28 2.33, Si39 2.33, Si37 2.33", "Si49": "Si56 2.38, I87 2.46, I85 2.46, I84 2.48", "I87": "Si49 2.46"}, "loewdin_charges_e": {"Si46": 0.01, "Si49": 0.4, "I87": -0.06, "mean of all atoms": 0.04}, "moments_muB": {"cell": -1.0, "Si46": -0.54}, "gap_eV": {"r²SCAN+rVV10": 1.16, "HSE06-D3(BJ)": 1.51}, "band_edges_from_the_vacuum_eV": {"r²SCAN+rVV10": {"highest_filled": -5.36, "lowest_empty": -4.2}, "HSE06-D3(BJ)": {"highest_filled": -5.57, "lowest_empty": -4.07}}, "dipole_e_Å": -0.21}]}, "structures": {"about": "Positions in Å of the reacting groups and the atoms that hold them, with the vacuum along +z. The minima and saddles are r²SCAN+rVV10's. The slab is periodic in its plane, so two bonded atoms may be printed a cell apart.", "the surface before the step": "Si28 5.76 4.04 11.22; Si37 3.80 1.30 13.03; Si39 7.66 1.36 13.06; Si46 5.70 2.67 13.27; Si49 5.27 3.73 15.54; Si56 3.72 5.44 15.02; I84 3.75 2.73 17.40; I85 7.08 3.80 17.31", "the surface after the step": "Si28 5.77 4.08 11.05; Si37 3.83 1.36 12.97; Si39 7.68 1.35 12.97; Si46 5.76 2.67 12.91; Si49 4.50 5.09 17.19; Si56 3.45 5.71 15.15; I84 2.50 4.84 18.63; I85 5.71 2.95 17.22; I87 5.88 6.75 18.37"}, "run_times": ["r²SCAN+rVV10 relaxation, with the learned potential PET-MAD choosing the steps, 12 runs (84 to 87 atoms): 41 to 1,349 s each on 16 vCPUs (AMD EPYC, Intel Xeon).", "r²SCAN+rVV10 single point, with a search for lower electronic states, 16 runs (84 to 87 atoms): 55 to 316 s each on 16 vCPUs (AMD EPYC, Intel Xeon).", "search for the lowest product with the learned potential PET-MAD and D3(BJ), 2 runs (86 to 87 atoms): 195 to 234 s each on 16 vCPUs (AMD EPYC).", "r²SCAN+rVV10 relaxation of a molecule in the DFT code, with the learned potential PET-MAD choosing the steps, 2 runs (1 to 2 atoms): 13 to 49 s each on 8 vCPUs (AMD EPYC).", "r²SCAN+rVV10 single point of a molecule in the DFT code, with a search for lower electronic states, 2 runs (1 to 2 atoms): 13 to 74 s each on 8 vCPUs (AMD EPYC).", "relaxations with the learned potential PET-MAD and D3(BJ) (86 atoms): 78 s on 8 vCPUs (Intel Xeon).", "search for the step's paths with the learned potential PET-MAD and D3(BJ), 2 runs (87 atoms): 356 to 1,417 s each on 16 vCPUs (AMD EPYC).", "starts for a second search with the learned potential PET-MAD and D3(BJ), 2 runs (87 atoms): 89 to 192 s each on 8 vCPUs (AMD EPYC, Intel Xeon).", "searches for saddles and their ends with a learned potential, and not DFT, 2 runs (87 atoms): 61 to 151 s each on one shared H100.", "r²SCAN+rVV10 search for saddles and their ends in the DFT code, with the learned potential PET-MAD choosing the steps, 2 runs (87 atoms): 8,918 to 21,228 s each on 16 vCPUs (Intel Xeon).", "rev-vdW-DF2 single point of a molecule in the DFT code, with a search for lower electronic states (1 atoms): 57 s on 8 vCPUs (AMD EPYC).", "RPBE single point of a molecule in the DFT code, with a search for lower electronic states (1 atoms): 26 s on 8 vCPUs (AMD EPYC).", "HSE06-D3(BJ) single point of a molecule in the DFT code, with a search for lower electronic states (1 atoms): 38 s on 8 vCPUs (AMD EPYC).", "rev-vdW-DF2 single point, with a search for lower electronic states, 3 runs (86 to 87 atoms): 77 to 305 s each on 16 vCPUs (AMD EPYC 9755, Intel Xeon).", "RPBE single point, with a search for lower electronic states, 3 runs (86 to 87 atoms): 49 to 91 s each on 16 vCPUs (AMD EPYC 9755).", "HSE06-D3(BJ) single point, with a search for lower electronic states, 3 runs (86 to 87 atoms): 14 to 15 s each on one H100.", "r²SCAN+rVV10 force constants by finite differences in the DFT code, 7 runs (86 to 87 atoms): 319 to 1,708 s each on 16 vCPUs (AMD EPYC, AMD EPYC 9755, Intel Xeon).", "r²SCAN+rVV10 force constants by finite differences in the DFT code (1 atoms): 93 s on 8 vCPUs (AMD EPYC).", "rev-vdW-DF2 single points on 3 structures in the DFT code, with a search for lower electronic states (87 atoms): 285 s on 16 vCPUs (Intel Xeon).", "RPBE single points on 3 structures in the DFT code, with a search for lower electronic states (87 atoms): 238 s on 16 vCPUs (Intel Xeon).", "HSE06-D3(BJ) single points on 3 structures in the DFT code, with a search for lower electronic states (87 atoms): 47 s on one H100.", "search for open lines to the bond with the learned potential PET-MAD and D3(BJ) (87 atoms): 800 s on 16 vCPUs (AMD EPYC).", "r²SCAN+rVV10 search for a direct attack in the DFT code, with the learned potential PET-MAD choosing the steps, 6 runs (87 atoms): 930 to 4,693 s each on 16 vCPUs (AMD EPYC, Intel Xeon).", "search for an intact product with the learned potential PET-MAD and D3(BJ) (87 atoms): 319 s on 16 vCPUs (AMD EPYC)."]}